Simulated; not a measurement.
{"formula": "Na2BaCaCl6", "space_group": "R3", "property": "orbital make-up of the electronic states", "method": {"name": "r²SCAN+rVV10, with Löwdin's projections of the states", "program": "our DFT code", "known_error": "In our tests on 61 crystals, our DFT code and VASP agreed within 0.05 eV on a centre and 1 point on a share nine times in ten, but another choice of orbitals often changes a share by 10 to 60% of itself, and typically moves a centre by 0.1 eV, or by 0.3 for an early metal's d and 0.7 for a metal's p."}, "notes": ["Our DFT code projects the states on free atoms' orbitals, made orthogonal by Löwdin's method, and our own script averages over energy, so counts and shares are approximate.", "A shell's centre is the mean energy of the middle 80% of its filled states, over all its element's atoms, and its marks are the means around their 10% and 90% points. Its count includes its share of the bonds, so a formally empty shell has one too.", "Energies are from the valence-band top, and states are counted down to −17 eV. A shell may have gaps between its marks, so its centre is a mean and needn't be a level. Weight in a distant band can pull a mark far out, and the centre too.", "The shares of the highest filled and the lowest empty state are means over any states that are degenerate with them. Those within 0.3 eV can differ, since a flatter band nearby can outweigh that state.", "The empty d shells of Ba and Ca are projected on for the shares, and not for the counts.", "The d shells of Ba and Ca are wide enough to take in part of the neighbours' states, so their weight in the filled states can be too high.", "These states are calculated without spin–orbit coupling, which would split Ba 5p.", "The remaining notes are on the crystal's structure and ground state.", "The gap of a halide in r²SCAN+rVV10 is typically 25 to 35% too narrow, by our tests."], "caution": "Some of these results are doubtful; see the notes after them.", "structure": {"cell": {"a": 7.125, "c": 18.88}, "sites": [["Na", "3a", 0, 0, 0], ["Na", "3a", 0, 0, 0.49], ["Ba", "3a", 0, 0, 0.2067], ["Ca", "3a", 0, 0, 0.6916], ["Cl", "9b", 0.0182, 0.352, 0.757], ["Cl", "9b", 0.0228, 0.6145, 0.2602]], "relaxed_in": "r²SCAN+rVV10", "starting_structure": "a calculated one from the Alexandria database"}, "values": {"filled_shells": {"Ba 5p": {"electrons_per_atom": 6.0, "centre_eV": -10.27, "lower_mark_eV": -10.8, "upper_mark_eV": -10.2}, "Cl 3p": {"electrons_per_atom": 5.8, "centre_eV": -0.83, "lower_mark_eV": -1.7, "upper_mark_eV": -0.2}}, "shares_within_0.3_eV_of_the_valence_band_top_percent": {"Cl 3p": 98, "Ba 5d": 1, "the rest": 1}, "shares_within_0.3_eV_of_the_conduction_band_bottom_percent": {"Ba 5d": 12, "Cl 3p": 2, "Ca 3d": 1, "the rest": 85}, "shares_of_the_highest_filled_state_percent": {"Cl 3p": 99, "the rest": 1}, "shares_of_the_lowest_empty_state_percent": {"Ba 5d": 7, "Cl 3p": 1, "the rest": 92}}, "ground_state": {"method": "r²SCAN+rVV10", "program": "our DFT code", "energy_above_hull_meV_per_atom": 57, "magnetic_order": "none"}, "notes_on_the_results": {"notes": ["The highest energy at which Ba 5p holds most of the states is −10.19 eV, and the next band begins 8.15 eV above that.", "The rest of the states lies in shells that aren't named, such as most elements' outer s, or in no orbital, as between the atoms. At the conduction-band bottom it is so large that the named shells are a poor description. Most metals' empty p shells aren't projected on, so their neighbours' counts and shares take in part of that weight."]}, "run_times": {"this_property": ["Our DFT code, r²SCAN+rVV10 single point with density of states, 2 runs (10 atoms, 5×5×5 k-mesh, 10×10×10 k-mesh for the density of states): 44 to 81 s each on 16 vCPUs (Intel Xeon).", "Of these, the runs added for the analysis of the shells (methods run: r²SCAN+rVV10) used 22 vCPU-minutes.", "Of these, the runs added for the analysis of the band edges (methods run: r²SCAN+rVV10) used 12 vCPU-minutes.", "A calculation may also rest on runs that weren't added for it."]}}